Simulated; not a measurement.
{"formula": "CrS", "space_group": "P6_3/mmc", "property": "relaxed structure and ground state", "method": {"name": "revPBE", "program": "dft", "in_general": "The crystal is relaxed with density functional theory in a plane-wave PAW code, using revPBE, a GGA functional, with spin. DFT starts from a learned potential's guess (PET-MAD or PET-OMat) where that lies near the starting structure, and from the starting structure too where the guess goes far. A few collinear magnetic orders are tried wherever a moment survives, and the relaxation keeps the starting symmetry unless such an order lowers it. All this is at 0 K, for perfectly ordered crystals, without zero-point energy, spin–orbit coupling, a Hubbard U or long-range dispersion forces.", "caveats": ["The ground state's runs didn't search the filling of the open d or f shell, so a state of lower energy, perhaps with a gap, may have been missed."]}, "caution": "Some of these results are doubtful; see the notes after them.", "structure": {"cell": {"a": 3.516, "c": 5.948}, "sites": [["Cr", "2a", 0, 0, 0], ["S", "2c", "1/3", "2/3", 0.25]], "relaxed_in": "revPBE", "starting_structure": "a measured one from the Crystallography Open Database", "before_relaxation": {"space_group": "C2/c", "cell": {"a": 3.826, "b": 5.913, "c": 6.089, "beta": 101.6}, "sites": [["Cr", "4a", 0, 0, 0], ["S", "4e", 0, 0.32, 0.25]]}}, "values": {"volume_Å3_per_atom": 15.92, "density_g_per_cm3": 4.38, "formation_energy_eV_per_atom": -0.494, "band_gap_eV": 0.0, "magnetic_order": "antiferromagnetic", "net_spin_moment_μB_per_formula_unit": 0.0, "largest_atomic_spin_moment_μB": 3.12}, "measured": ["The calculation began from the structure of COD 9007443 (Jellinek, Acta Crystallographica, 1957, doi:10.1107/S0365110X57002200)."], "notes_on_the_results": {"notes": ["Relaxed CrS: space group P6_3/mmc, 4 atoms in the primitive cell, 15.92 Å³ per atom, 4.38 g/cm³", "The crystal began in space group C2/c with 4 atoms in the primitive cell, and ended within 0.03 Å of this higher symmetry.", "Neighbours: Cr has 6 S at 2.52 Å and 2 Cr at 2.97 Å [CrS₆ octahedron]. S has 6 Cr at 2.52 Å.", "DFT ends in this structure both from the starting structure and from a learned potential's guess.", "Formation energy: −0.494 eV per atom, from antiferromagnetic bcc Cr (space group Im-3m) and orthorhombic S₈ (space group Fddd).", "Magnetism: antiferromagnetic, with no net moment. Spins are opposed in all of the Cr–Cr pairs at 2.97 Å and in 2/3 at 3.52 Å. The moments within atomic spheres, whose radii are about 0.4 of each atom's shortest bond and so grow with it, are Cr ±3.12 μB.", "This is the lowest state found from 15 collinear starts. On the structure relaxed from parallel spins, rougher runs with fewer k-points give the states these energies in meV per Cr, by the share of Cr–Cr pairs that are opposed: this order (all at 2.92 Å, 2/3 at 3.51 Å, 1/3 at 4.57 Å and 1/3 at 6.09 Å), −117; all at 2.92 Å, 2/3 at 3.51 Å, 1/3 at 4.57 Å and 2/3 at 6.09 Å, −102; half at 2.92 Å, 2/3 at 3.51 Å, half at 4.57 Å and 2/3 at 6.09 Å, −69; half at 2.92 Å, 2/3 at 3.51 Å, half at 4.57 Å and 1/3 at 6.09 Å, −61; parallel, 0. With each relaxed and with the full k-points, this state lies 127 meV per Cr below parallel spins. The list leaves out further states, from −48 up.", "By our own fit to the orders' energies, the couplings compete. So a non-collinear order, which this search leaves out, may be lower on the undistorted crystal, although this order's distortion can make up for that.", "This order shifts atoms by up to 0.08 Å, which is averaged out in the structure above. Before that averaging, Cr has 6 S (2 at 2.48, 2 at 2.51 and 2 at 2.56 Å).", "Band gap (revPBE): none, so it is a metal. The density of states at the Fermi level, averaged over about 0.1 eV, is 0.56 per eV per atom."], "on_the_method": {"caveats": ["By our own fit to the orders' energies, the couplings compete. So a non-collinear order, which this search leaves out, may be lower on the undistorted crystal, although this order's distortion can make up for that."]}}, "run_times": {"this_calculation": ["revPBE single point, 19 runs: from 5 s (4 atoms, 500 k-points, light settings) to 18 s (16 atoms, 126 k-points, spin-polarised, light settings) on 4 vCPUs (AMD EPYC), summing to 2.6 min.", "revPBE single point, 6 runs (spin-polarised): from 5 s (8 atoms, 270 k-points, light settings) to 50 s (16 atoms, 840 k-points) on 16 vCPUs, summing to 2.1 min.", "revPBE relaxation, 12 runs (spin-polarised): from 8 s (4 atoms, 576 k-points, 6 steps) to 35 s (4 atoms, 3,528 k-points, 7 steps) on 16 vCPUs, summing to 3.7 min.", "revPBE relaxation, 2 runs (4 atoms, 256 k-points, spin-polarised): 7 s (2 steps) and 15 s (6 steps) on 4 vCPUs (AMD EPYC).", "revPBE single point with band energies (16 atoms, 840 k-points, bands at 174 k-points, spin-polarised): 61 s on 16 vCPUs (Intel Xeon).", "Together these used 2.0 vCPU-hours."]}}